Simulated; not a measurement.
{"formula": "YbSnF6", "space_group": "R-3", "property": "band gap", "method": {"name": "HSE06, without phonons or spin–orbit coupling", "program": "dft", "known_error": "In our tests on two compounds of divalent ytterbium, HSE06's gap without spin–orbit coupling was 0.3 and 0.85 eV narrower than the measured one."}, "notes": ["Whether the gap is direct is judged in the zone of the magnetic cell, which is twice as large as the crystal's primitive cell and folds its bands.", "HSE06 with spin–orbit coupling isn't set up here for magnets.", "Spin–orbit coupling, which is left out, may change this gap.", "The remaining notes are on the crystal's structure and ground state.", "r²SCAN binds trivalent Yb too weakly, by about 0.6 eV for each Yb atom beyond its usual error, and divalent YbCl₂ by 0.4, in our tests against measurement.", "r²SCAN can give a metal moments that are too large, or that the real one lacks, and can choose the wrong order."], "caution": "Some of these results are doubtful; see the notes after them.", "values": {"band_gap_eV": 0.43, "gap_type": "direct", "least_direct_gap_eV": 0.43, "band_gap_with_spin_orbit_eV": null}, "structure": {"cell": {"a": 5.862, "c": 14.728}, "sites": [["Yb", "3a", 0, 0, 0], ["Sn", "3b", 0, 0, 0.5], ["F", "18f", 0.0195, 0.4398, 0.2459]], "relaxed_in": "r²SCAN", "starting_structure": "a guess, made by putting other elements into another crystal's structure, and relaxing or resizing it with learned potentials"}, "ground_state": {"method": "r²SCAN", "program": "dft", "energy_above_hull_meV_per_atom": 113, "band_gap_eV": 0.0, "band_gap_with_spin_orbit_eV": 0.0, "magnetic_order": "antiferromagnetic", "kind_of_order_is_decided_in_this_method": false}, "notes_on_the_results": {"notes": ["HSE06 loses the moments that r²SCAN has, so its result is for a state without any.", "The remaining notes are on the crystal's structure and ground state.", "The magnetic order is undecided, since the lowest states are too close to rank with confidence.", "r²SCAN puts ytterbium's filled 4f states too high, which often closes a gap. In that functional the crystal's electrons nearly fill whole bands, so the real one may well be a semiconductor.", "Spin–orbit coupling takes the ground state's density of states at the Fermi level from 0.47 to 0.58 per eV per atom.", "Spin–orbit coupling takes the ground state's largest spin moment from 0.28 to 0.17 μB.", "Its moment on Yb probably comes from its 4f states lying too high, since divalent Yb has none."]}, "run_times": {"this_property": ["HSE06 single point with band energies, 2 runs (16 atoms, 60 k-points, spin-polarised): 12 min (bands at 7 k-points) and 14 min (bands at 12 k-points) on 32 vCPUs (Intel Xeon)."]}}